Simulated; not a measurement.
{"formula": "YNi2Sn2", "space_group": "P4/nmm", "property": "electric field gradients and quadrupole couplings", "method": {"name": "r²SCAN", "program": "dft", "known_error": "In our tests on 74 crystals, 83 quadrupole couplings of various elements lay typically 10% from the measured ones, and within 25% four times in five, though small ones can be far off."}, "notes": ["Spin–orbit coupling is left out, which can move the gradients at and beside Sn. In our tests it moved some heavy elements' by next to nothing, and Bi's in Bi₂Se₃ by over half."], "caution": "Some of these results are doubtful; see the notes after them.", "structure": {"origin_choice": 2, "cell": {"a": 4.345, "c": 10.106}, "sites": [["Y", "2c", 0.25, 0.25, 0.2366], ["Ni", "2a", 0.75, 0.25, 0], ["Ni", "2c", 0.25, 0.25, 0.6297], ["Sn", "2b", 0.75, 0.25, 0.5], ["Sn", "2c", 0.25, 0.25, 0.8735]], "relaxed_in": "r²SCAN", "starting_structure": "a calculated one from the Open Quantum Materials Database"}, "values": {"sites": null}, "ground_state": {"method": "r²SCAN", "program": "dft", "energy_above_hull_meV_per_atom": 14, "magnetic_order": "none"}, "notes_on_the_results": {"notes": ["The gradients are for atoms at rest. Vzz is the tensor's principal value of largest size, in 10²¹ V/m², and η its asymmetry. C_Q is the size of eQVzz/h, for ⁶¹Ni, which has spin 3/2 and Q = +162 mb (Stone, IAEA, INDC(NDS)-0833, 2021). A site's number counts its element's sites in the structure's order. None is given as a value, since a gradient at Ni didn't settle.", "The gradient at Ni1 didn't settle, since its Vzz of about +0.21 changes by 0.05 on a coarser mesh of k-points.", "At Ni2, Vzz = −1.32 along c (towards a neighbouring Sn) and η = 0, so ⁶¹Ni has C_Q = 5.17 MHz and its NQR line at 2.58 MHz.", "By Löwdin's projections, Ni2's d orbitals hold 8.98 electrons, and dxy + dx²−y² − (dxz + dyz)/2 − dz² is −0.05, with z along the axis of Vzz. These counts move charge from anions to cations, so they compare only between sites with like neighbours, and to about 0.03 electron. A positive imbalance makes Vzz more positive, but uneven p orbitals, which aren't counted, often outweigh it.", "Vzz at other sites: Y +1.77, Sn1 −10.2, Sn2 +0.92.", "At another element's site that isn't called unsure, a coarser mesh of k-points may change the gradient by up to a quarter, or by 0.04 × 10²¹ V/m² where it is small.", "The remaining notes are on the crystal's structure and ground state.", "Learned potentials relaxed some other structures of this formula and put them higher, and DFT didn't calculate them, so one may still be lower."]}, "run_times": {"this_property": ["r²SCAN single point with electric field gradients (10 atoms, 2,048 k-points): 22 s on 16 vCPUs (AMD EPYC).", "r²SCAN single point with electric field gradients (10 atoms, 968 k-points): 43 s on 4 vCPUs (AMD EPYC).", "r²SCAN single point (10 atoms, 486 k-points): 35 s on 4 vCPUs (AMD EPYC).", "Together these used 11 vCPU-minutes."]}}